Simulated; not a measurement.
{"formula": "Sn7GeO16", "space_group": "Immm", "property": "point defect", "of": {"defect": "Sb on Sn's site", "site": ["Sn", "2a", 0, 0, 0]}, "method": {"name": "DD-RSH-CAM supercell at one k-point, with the atoms held where r²SCAN left them after a search in PBEsol, and corrected for its size", "program": "VASP 6.6.1, with our DFT code for the band gap and the permittivities, and pydefect 0.10.1 for the correction", "known_error": "Seventeen donors' levels were 0.19 eV from measured ones on average, but the six deeper than 0.1 eV were 0.4 off and the worst 1.7."}, "notes": ["Only the nearest neighbours are listed, so longer bonds may be left out.", "The remaining notes are on the crystal's structure and ground state.", "The gap of an oxide of Zn, Cd, In or tetravalent Sn in r²SCAN is often half the real one."], "caution": "Some of these results are doubtful; see the notes after them.", "structure": {"cell": {"a": 6.671, "b": 6.682, "c": 12.634}, "sites": [["Sn", "2a", 0, 0, 0], ["Sn", "4i", 0, 0, 0.2544], ["Sn", "4j", 0.5, 0, 0.1233], ["Sn", "4j", 0.5, 0, 0.3765], ["Ge", "2c", 0.5, 0.5, 0], ["O", "4e", 0.3035, 0, 0], ["O", "4f", 0.2051, 0.5, 0], ["O", "8l", 0, 0.1872, 0.3849], ["O", "8l", 0, 0.1944, 0.1268], ["O", "8m", 0.3064, 0, 0.2491]], "relaxed_in": "r²SCAN", "starting_structure": "an ordered model of a disordered alloy, made by putting other elements into a structure from the Materials Project or the Crystallography Open Database and relaxing it with the learned potential PET-OMat"}, "values": {"host_band_gap_eV": 4.15, "stable_charges": [1, 0], "transition_levels": [{"charges": "+1/0", "above_valence_band_eV": 4.13, "below_conduction_band_eV": 0.02, "kind": "shallow donor"}]}, "ground_state": {"method": "r²SCAN", "program": "our DFT code", "energy_above_hull_meV_per_atom": 20, "magnetic_order": "none"}, "notes_on_the_results": {"notes": ["Charges from +1 to −1 were calculated, in a supercell of 120 atoms whose images lie 12.3 Å apart. There, at one mean-value k-point, away from Γ, VASP relaxed ten defect structures with PBEsol, and then, with r²SCAN, the best at each charge that the defect held. A relaxation stops, often at its first step in the second functional, once it is predicted to gain under 4 meV more in the first or 8 meV in the second, and that gain is counted. One that runs out of steps may have up to 50 meV left. The size correction (after Kumagai and Oba) uses a static permittivity of 9.9 to 13.1 by axis. Of three sites it is on the one that is lowest at a charge of +1, by 0.09 and 0.10 eV in PBEsol. Its other charges were started only there, and on another site its levels may differ. Of the four sites that Sn has, only three were calculated.", "VASP then ran DD-RSH-CAM on two of the defect's structures and on the perfect cell, with the atoms held. Those are the states that were stable in r²SCAN or might become so, and the hybrid hasn't tested any other charge. The valence-band top is the perfect cell's highest level, moved by r²SCAN's step from its k-point to the true top, and the gap of 4.1 eV is DD-RSH-CAM's by our DFT code. These values leave out spin–orbit coupling, which hardly changes the ground state's gap. DD-RSH-CAM's share of exact exchange falls from 100% at short range to 24% at long range, which is the inverse of the crystal's electronic permittivity, and is half way between at 0.3 Å.", "As the Fermi level rises through the gap, the defect's charge goes from +1 to 0. (+1/0) is shallow: no deeper state of its electron was found, and a hydrogen-like model with a calculated band mass of 0.23 free-electron masses binds it by roughly 0.022 eV. No negative state was found to be stable in the gap.", "Counting from the valence-band top, the study from r²SCAN's energies, in HSE06's gap of 2.8 eV, has (+1/0) shallow, about 0.022 eV from the conduction-band bottom by a hydrogen-like model.", "At a charge of +1, it has 6 O at 1.98 to 2.00 Å, where Sn had 6 O at 2.02 to 2.06 Å.", "In DD-RSH-CAM some of the charge is in a band at a charge of 0, so that state is left out.", "At a charge of −1 the extra electrons spread widely from each of the search's usual starting structures that settled in PBEsol, whose conduction band lies too low. So four distorted starting structures were relaxed again at a k-point where that band lies 1.04 eV higher. None gave a settled structure with those electrons localised in the gap. A DX centre isn't ruled out.", "These further numbers aren't settled. A state at a charge of 0 isn't counted, since some of the charge is in a band. If it is counted, then by DD-RSH-CAM's own states, at +1 and 0, (+1/0) lies 0.15 eV inside the conduction band. The energy of so spread an electron depends on the cell. At its one k-point, the perfect crystal's lowest empty level lies 0.74 eV above the conduction-band bottom, and the electron gains up to 0.38 eV by exchange with itself.", "A shallow level's depth isn't the hybrid's own, since the model takes its mass and permittivity from the study in r²SCAN. In our tests on nine oxides of Zn, Cd or main-group metals, DD-RSH-CAM's gap was always wider than the measured one, by 0.7 eV on average. So this gap may be too wide, and levels may lie nearer one edge or both than is given."]}, "run_times": {"this_property": ["Our DFT code, r²SCAN DFPT permittivity and Born charges with their ground state (24 atoms, 72 k-points, further k-points of its own for the field's response): 55 s on 16 vCPUs (AMD EPYC).", "Our DFT code, RPA@r²SCAN dielectric matrix at one q-point with its ground state (24 atoms, 4 k-points, 1,175 empty bands, 150 eV screening cutoff): 49 s on 16 vCPUs (AMD EPYC).", "Our DFT code, DD-RSH-CAM single point (24 atoms, 32 k-points): 72 s on 16 vCPUs (AMD EPYC).", "Our DFT code, r²SCAN single point (24 atoms, 32 k-points): 11 s on 4 vCPUs (AMD EPYC).", "Our DFT code, HSE06 single point (24 atoms, 32 k-points): 51 s on 16 vCPUs (AMD EPYC).", "Our DFT code, r²SCAN single point with band energies (24 atoms, 75 k-points, bands at 4 k-points): 14 s on 4 vCPUs (AMD EPYC).", "Our DFT code, r²SCAN DFPT Γ-point phonons, permittivity and Born charges with their ground state (24 atoms, 72 k-points, further k-points of its own for the field's response): 2.2 min on 16 vCPUs (AMD EPYC).", "pydefect, finite-size charge corrections, 11 runs: 2 to 4 s each on 4 vCPUs (AMD EPYC), summing to 34 s.", "Its runs, timed or not, include those on the perfect crystal, and the semilocal search for the defect's structures."]}}